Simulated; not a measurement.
{"formula": "RuMo2Se4", "space_group": "P-1", "property": "Seebeck coefficient against doping and temperature", "of": {"carriers": "holes"}, "method": {"name": "Boltzmann equation at a constant relaxation time, on r²SCAN's bands with spin–orbit coupling", "program": "The DFT code and BoltzTraP2 26.3.1", "known_error": "In our tests on 18 doped crystals with gaps under 1 eV in r²SCAN, it missed 76 measured coefficients by 24 μV/K in the median, and nine in ten by under 100."}, "notes": ["BoltzTraP2 interpolated the bands from 395 k-points that symmetry leaves distinct, and misses further points near the edges by about 1 meV.", "Each mass is that of one parabolic band with as many holes and the same conductivity or Seebeck coefficient. Those are of the holes alone, and count the undoped crystal's own among them.", "The values without an axis are for grains of all orientations side by side. In so low a symmetry the axes are the conductivity's principal ones, which are found anew at each doping and temperature.", "While one sign of carrier conducts, the coefficient depends on how the relaxation time changes with energy, and not on its length. The second set of values has scattering in proportion to the density of states, which in doped crystals missed measurements by more, nearly always falling short, and sometimes had the wrong sign.", "Doping only moves the Fermi level in the static crystal's bands, which is crude at 10²¹ per cm³. Phonon drag and polarons are left out, and whether the crystal can be so doped or so heated isn't calculated."], "caution": "Some of these results are doubtful; see the notes after them.", "structure": {"cell": {"a": 6.705, "b": 6.709, "c": 6.814, "alpha": 92.14, "beta": 94.38, "gamma": 94.02}, "sites": [["Ru", "2i", 0.0504, 0.4108, 0.238], ["Mo", "2i", 0.0845, 0.7625, 0.448], ["Mo", "2i", 0.2633, 0.4589, 0.5906], ["Se", "2i", 0.1222, 0.285, 0.8825], ["Se", "2i", 0.2304, 0.1311, 0.3809], ["Se", "2i", 0.2769, 0.7873, 0.7835], ["Se", "2i", 0.3705, 0.6265, 0.2716]], "relaxed_in": "r²SCAN", "starting_structure": "a calculated one from the Materials Project"}, "values": {"net_doping_per_cm3": [1e+18, 1e+19, 1e+20, 1e+21], "seebeck_coefficient_microvolt_per_K": {"300 K": [480, 287, 124, 55], "600 K": [346, 400, 221, 97], "900 K": [-2, 204, 284, 133]}, "seebeck_coefficient_with_scattering_by_density_of_states_microvolt_per_K": {"300 K": [408, 217, 63, -10], "600 K": [324, 312, 131, 5], "900 K": [33, 178, 186, 36]}, "seebeck_coefficient_by_axis_microvolt_per_K": {"best conducting": {"300 K": [473, 280, 115, 57], "600 K": [332, 383, 204, 99], "900 K": [-56, 180, 269, 133]}, "second": {"300 K": [490, 296, 134, 46], "600 K": [422, 416, 235, 82], "900 K": [40, 266, 290, 117]}, "third": {"300 K": [489, 296, 135, 71], "600 K": [229, 420, 248, 123], "900 K": [62, 145, 312, 163]}}, "conductivity_over_relaxation_time_1e18_per_ohm_m_s": {"300 K": [0.033, 0.33, 2.8, 17], "600 K": [0.037, 0.25, 2.2, 15], "900 K": [0.29, 0.34, 1.7, 13]}, "conductivity_over_relaxation_time_by_axis_1e18_per_ohm_m_s": {"best conducting": {"300 K": [0.056, 0.55, 4.5, 23], "600 K": [0.057, 0.38, 3.4, 20], "900 K": [0.42, 0.47, 2.4, 17]}, "second": {"300 K": [0.032, 0.31, 2.9, 20], "600 K": [0.038, 0.26, 2.5, 17], "900 K": [0.29, 0.36, 2.0, 14]}, "third": {"300 K": [0.011, 0.11, 1.0, 8.1], "600 K": [0.017, 0.097, 0.92, 7.5], "900 K": [0.16, 0.18, 0.81, 6.8]}}, "undoped_seebeck_coefficient_microvolt_per_K": {"300 K": -79, "600 K": -40, "900 K": -30}, "undoped_seebeck_coefficient_with_scattering_by_density_of_states_microvolt_per_K": {"300 K": 21, "600 K": 30, "900 K": 11}, "undoped_seebeck_coefficient_by_axis_microvolt_per_K": {"best conducting": {"300 K": -204, "600 K": -109, "900 K": -85}, "second": {"300 K": 40, "600 K": 17, "900 K": 3}, "third": {"300 K": 207, "600 K": 76, "900 K": 57}}, "undoped_conductivity_over_relaxation_time_1e18_per_ohm_m_s": {"300 K": 5.8e-05, "600 K": 0.028, "900 K": 0.29}, "undoped_conductivity_over_relaxation_time_by_axis_1e18_per_ohm_m_s": {"best conducting": {"300 K": 0.0001, "600 K": 0.045, "900 K": 0.42}, "second": {"300 K": 4.7e-05, "600 K": 0.026, "900 K": 0.29}, "third": {"300 K": 2.5e-05, "600 K": 0.014, "900 K": 0.16}}, "undoped_carriers_of_each_sign_per_cm3": {"300 K": 800000000000000.0, "600 K": 5.5e+17, "900 K": 7.6e+18}, "fermi_level_below_the_valence_band_top_eV": {"300 K": [-0.08, -0.02, 0.07, 0.24], "600 K": [-0.22, -0.11, 0.02, 0.21], "900 K": [-0.25, -0.21, -0.05, 0.17]}, "conductivity_mass_in_electron_masses": {"300 K": [0.85, 0.87, 1.0, 1.7], "600 K": [1.1, 1.2, 1.3, 1.9], "900 K": [1.6, 1.6, 1.6, 2.2]}, "seebeck_mass_in_electron_masses": {"300 K": [0.9, 0.92, 1.0, 1.9], "600 K": [1.1, 1.2, 1.2, 1.7], "900 K": [1.4, 1.4, 1.5, 1.7]}, "highest_power_factor_over_relaxation_time_1e10_W_per_m_K2_s": {"300 K": 5.2, "600 K": 14, "900 K": 23}, "doping_at_that_power_factor_per_cm3": {"300 K": 9e+20, "600 K": 6e+20, "900 K": 7e+20}, "seebeck_coefficient_at_that_power_factor_microvolt_per_K": {"300 K": 57, "600 K": 117, "900 K": 153}, "with_a_coefficient_of_at_least_100_microvolt_per_K": {"highest_power_factor_over_relaxation_time_1e10_W_per_m_K2_s": {"300 K": 4.3}, "doping_at_that_power_factor_per_cm3": {"300 K": 9e+19}, "seebeck_coefficient_at_that_power_factor_microvolt_per_K": {"300 K": 129}}, "gap_of_these_bands_eV": 0.53}, "ground_state": {"method": "r²SCAN", "program": "dft", "energy_above_hull_meV_per_atom": 0, "magnetic_order": "none"}, "notes_on_the_results": {"notes": ["The undoped crystal's own electrons and holes change the coefficient by 10 μV/K or more up to 10¹⁸ per cm³ at 600 K and up to 10¹⁹ at 900 K, and the second set's often at heavier doping and lower temperature too. Those values, of which some even have their sign reversed, hang on the gap, and on giving electrons and holes the same relaxation time. r²SCAN usually makes a gap too narrow. HSE06 gives these bands a gap of 0.85 eV.", "The bands have a gap of 0.53 eV, against a gap of 0.59 eV without spin–orbit coupling.", "Within 0.3 eV of their top, the valence bands have maxima at Γ (one valley) and at Γ (one valley, 0.20 eV lower).", "The undoped values hang on the gap, and the coefficient above all on the assumption that electrons and holes have the same relaxation time. At 300, 600 and 900 K the two sets disagree even in its sign, so the bands alone don't settle it. At 300 K they hold only for a perfect crystal, since a real one's defects can outnumber so few carriers.", "The highest power factor is sought among the dopings of 10¹⁷ to 10²¹ per cm³ that give the coefficient the carriers' own sign, and leave the Fermi level within 0.5 eV of the gap. At 300 K its coefficient is under 100 μV/K in size, so the carriers' own conduction of heat would leave a poor thermoelectric.", "The remaining notes are on the crystal's structure and ground state.", "At its size, the gap in r²SCAN is typically 20 to 40% too narrow, by our tests, and can be under half the real one."]}, "run_times": {"this_property": ["r²SCAN+SOC single point with band energies, 4 runs (14 atoms, 72 k-points): from 45 s (bands at 110 k-points) to 2.3 min (bands at 138 k-points) on 16 vCPUs, summing to 6.2 min.", "BoltzTraP2, band interpolation and Boltzmann transport (14 atoms, 11 bands, 395 irreducible k-points): 6 s on 4 vCPUs (AMD EPYC).", "BoltzTraP2, band interpolation and search for valleys (14 atoms, 11 bands, 395 irreducible k-points): 4 s on 4 vCPUs (AMD EPYC).", "Together these used 1.7 vCPU-hours."]}}